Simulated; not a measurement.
{"formula": "FeAl6", "space_group": "Cmcm", "property": "shifts of the vibrations at Γ with pressure", "method": {"name": "harmonic modes at Γ, from force constants by perturbation theory in r²SCAN, in cells with 2% less and more volume, with the shape and atoms relaxed", "program": "The DFT code, with our own scripts for the modes and their slopes", "known_error": "In our only test on a metal, Sb, the slope was nearly twice the measured one, while in 14 insulators without moments, half of 62 measured slopes, all under 10 cm⁻¹ per GPa, were met within 0.4."}, "notes": ["A Grüneisen parameter is −d ln ν/d ln V, and a slope is that times the frequency over the bulk modulus, both at zero pressure and 0 K.", "In our tests, two codes' Grüneisen parameters differed by up to 0.15 for lines above 170 cm⁻¹, and mostly by up to 0.4 for those from 90 to 150, and none under 90 was compared. For a line near 90 cm⁻¹ that pressure softens fast, they were −5.9 and −4.4.", "The k-points can move a metal's low modes far: in our tests a denser mesh raised one by half in one metal, and made a large imaginary one real in another.", "The remaining notes are on the crystal's structure and ground state.", "r²SCAN puts the magnetic metals Cr, Fe and Co too low in energy beside many of their compounds, so one that has been made can seem unstable, most of all where that element is among its competing phases."], "caution": "Some of these results are doubtful; see the notes after them.", "structure": {"cell": {"a": 7.38, "b": 6.408, "c": 8.682}, "sites": [["Fe", "4c", 0, 0.0386, 0.25], ["Al", "8e", 0.1767, 0, 0], ["Al", "8f", 0, 0.3524, 0.0984], ["Al", "8g", 0.1819, 0.7088, 0.25]], "relaxed_in": "r²SCAN", "starting_structure": "a calculated one from the Materials Project"}, "values": {"highest_mode_slope_cm-1_per_GPa": 5.7, "highest_mode_gruneisen_parameter": 1.43, "least_gruneisen_parameter_of_modes_from_50_cm-1": 0.6, "modes": [{"frequency_cm-1": 88, "symmetry": "B2g", "allowed_in": "Raman", "gruneisen_parameter": 0.6, "slope_cm-1_per_GPa": 0.5, "kinetic_energy_and_motion": "Al 100%"}, {"frequency_cm-1": 113, "symmetry": "B1g", "allowed_in": "Raman", "gruneisen_parameter": 1.8, "slope_cm-1_per_GPa": 1.7, "kinetic_energy_and_motion": "Al 92%"}, {"frequency_cm-1": 119, "symmetry": "Au", "allowed_in": "neither Raman nor infrared", "gruneisen_parameter": 2.1, "slope_cm-1_per_GPa": 2.1, "kinetic_energy_and_motion": "Al 100%"}, {"frequency_cm-1": 137, "symmetry": "B1u", "allowed_in": "infrared", "gruneisen_parameter": 1.2, "slope_cm-1_per_GPa": 1.4, "kinetic_energy_and_motion": "Al 93%"}, {"frequency_cm-1": 148, "symmetry": "B3g", "allowed_in": "Raman", "gruneisen_parameter": 1.9, "slope_cm-1_per_GPa": 2.4, "kinetic_energy_and_motion": "Al 96%"}, {"frequency_cm-1": 161, "symmetry": "Ag", "allowed_in": "Raman", "gruneisen_parameter": 1.4, "slope_cm-1_per_GPa": 2.0, "kinetic_energy_and_motion": "Al 57%, Fe 43%"}, {"frequency_cm-1": 173, "symmetry": "B1g", "allowed_in": "Raman", "gruneisen_parameter": 1.6, "slope_cm-1_per_GPa": 2.4, "kinetic_energy_and_motion": "Al 100%"}, {"frequency_cm-1": 180, "symmetry": "B3u", "allowed_in": "infrared", "gruneisen_parameter": 1.67, "slope_cm-1_per_GPa": 2.5, "kinetic_energy_and_motion": "Al 75%, Fe 25%"}, {"frequency_cm-1": 189, "symmetry": "B1u", "allowed_in": "infrared", "gruneisen_parameter": 2.25, "slope_cm-1_per_GPa": 3.6, "kinetic_energy_and_motion": "Al 78%, Fe 22%"}, {"frequency_cm-1": 196, "symmetry": "B1g", "allowed_in": "Raman", "gruneisen_parameter": 1.45, "slope_cm-1_per_GPa": 2.4, "kinetic_energy_and_motion": "Al 68%, Fe 32%"}, {"frequency_cm-1": 200, "symmetry": "B2g", "allowed_in": "Raman", "gruneisen_parameter": 1.8, "slope_cm-1_per_GPa": 3.0, "kinetic_energy_and_motion": "Al 100%"}, {"frequency_cm-1": 218, "symmetry": "B3g", "allowed_in": "Raman", "gruneisen_parameter": 2.07, "slope_cm-1_per_GPa": 3.8, "kinetic_energy_and_motion": "Al 81%, Fe 19%"}, {"frequency_cm-1": 222, "symmetry": "Au", "allowed_in": "neither Raman nor infrared", "gruneisen_parameter": 1.81, "slope_cm-1_per_GPa": 3.4, "kinetic_energy_and_motion": "Al 100%"}, {"frequency_cm-1": 238, "symmetry": "B3u", "allowed_in": "infrared", "gruneisen_parameter": 1.35, "slope_cm-1_per_GPa": 2.7, "kinetic_energy_and_motion": "Al 78%, Fe 22%"}, {"frequency_cm-1": 243, "symmetry": "B1g", "allowed_in": "Raman", "gruneisen_parameter": 1.47, "slope_cm-1_per_GPa": 3.0, "kinetic_energy_and_motion": "Fe 55%, Al 45%"}, {"frequency_cm-1": 245, "symmetry": "B2u", "allowed_in": "infrared", "gruneisen_parameter": 1.32, "slope_cm-1_per_GPa": 2.7, "kinetic_energy_and_motion": "Al 78%, Fe 22%"}, {"frequency_cm-1": 245, "symmetry": "B1u", "allowed_in": "infrared", "gruneisen_parameter": 1.51, "slope_cm-1_per_GPa": 3.2, "kinetic_energy_and_motion": "Al 68%, Fe 32%"}, {"frequency_cm-1": 270, "symmetry": "Ag", "allowed_in": "Raman", "gruneisen_parameter": 1.41, "slope_cm-1_per_GPa": 3.2, "kinetic_energy_and_motion": "Al 100%"}, {"frequency_cm-1": 272, "symmetry": "B2u", "allowed_in": "infrared", "gruneisen_parameter": 1.64, "slope_cm-1_per_GPa": 3.8, "kinetic_energy_and_motion": "Al 72%, Fe 28%"}, {"frequency_cm-1": 272, "symmetry": "Ag", "allowed_in": "Raman", "gruneisen_parameter": 1.52, "slope_cm-1_per_GPa": 3.5, "kinetic_energy_and_motion": "Al 55%, Fe 45%"}, {"frequency_cm-1": 279, "symmetry": "B3g", "allowed_in": "Raman", "gruneisen_parameter": 1.5, "slope_cm-1_per_GPa": 3.5, "kinetic_energy_and_motion": "Fe 71%, Al 29%"}, {"frequency_cm-1": 288, "symmetry": "B3u", "allowed_in": "infrared", "gruneisen_parameter": 1.87, "slope_cm-1_per_GPa": 4.6, "kinetic_energy_and_motion": "Al 74%, Fe 26%"}, {"frequency_cm-1": 290, "symmetry": "B2u", "allowed_in": "infrared", "gruneisen_parameter": 1.72, "slope_cm-1_per_GPa": 4.2, "kinetic_energy_and_motion": "Al 90%"}, {"frequency_cm-1": 299, "symmetry": "B2g", "allowed_in": "Raman", "gruneisen_parameter": 1.76, "slope_cm-1_per_GPa": 4.5, "kinetic_energy_and_motion": "Al 100%"}, {"frequency_cm-1": 312, "symmetry": "B2u", "allowed_in": "infrared", "gruneisen_parameter": 1.63, "slope_cm-1_per_GPa": 4.3, "kinetic_energy_and_motion": "Al 99%"}, {"frequency_cm-1": 319, "symmetry": "B1u", "allowed_in": "infrared", "gruneisen_parameter": 1.76, "slope_cm-1_per_GPa": 4.8, "kinetic_energy_and_motion": "Al 97%"}, {"frequency_cm-1": 323, "symmetry": "B1g", "allowed_in": "Raman", "gruneisen_parameter": 1.65, "slope_cm-1_per_GPa": 4.5, "kinetic_energy_and_motion": "Al 100%"}, {"frequency_cm-1": 326, "symmetry": "B2g", "allowed_in": "Raman", "gruneisen_parameter": 1.89, "slope_cm-1_per_GPa": 5.2, "kinetic_energy_and_motion": "Al 100%"}, {"frequency_cm-1": 330, "symmetry": "B2u", "allowed_in": "infrared", "gruneisen_parameter": 1.35, "slope_cm-1_per_GPa": 3.8, "kinetic_energy_and_motion": "Al 94%"}, {"frequency_cm-1": 336, "symmetry": "Au", "allowed_in": "neither Raman nor infrared", "gruneisen_parameter": 1.73, "slope_cm-1_per_GPa": 4.9, "kinetic_energy_and_motion": "Al 100%"}, {"frequency_cm-1": 337, "symmetry": "Ag", "allowed_in": "Raman", "gruneisen_parameter": 1.58, "slope_cm-1_per_GPa": 4.5, "kinetic_energy_and_motion": "Al 98%"}, {"frequency_cm-1": 346, "symmetry": "B3u", "allowed_in": "infrared", "gruneisen_parameter": 1.75, "slope_cm-1_per_GPa": 5.2, "kinetic_energy_and_motion": "Al 99%"}, {"frequency_cm-1": 351, "symmetry": "B1g", "allowed_in": "Raman", "gruneisen_parameter": 1.95, "slope_cm-1_per_GPa": 5.8, "kinetic_energy_and_motion": "Al 95%"}, {"frequency_cm-1": 359, "symmetry": "B1u", "allowed_in": "infrared", "gruneisen_parameter": 1.9, "slope_cm-1_per_GPa": 5.8, "kinetic_energy_and_motion": "Al 90%"}, {"frequency_cm-1": 362, "symmetry": "B3g", "allowed_in": "Raman", "gruneisen_parameter": 1.29, "slope_cm-1_per_GPa": 4.0, "kinetic_energy_and_motion": "Al 96%"}, {"frequency_cm-1": 382, "symmetry": "B2u", "allowed_in": "infrared", "gruneisen_parameter": 1.65, "slope_cm-1_per_GPa": 5.4, "kinetic_energy_and_motion": "Al 93%"}, {"frequency_cm-1": 386, "symmetry": "Ag", "allowed_in": "Raman", "gruneisen_parameter": 1.39, "slope_cm-1_per_GPa": 4.5, "kinetic_energy_and_motion": "Al 93%"}, {"frequency_cm-1": 442, "symmetry": "B3g", "allowed_in": "Raman", "gruneisen_parameter": 1.52, "slope_cm-1_per_GPa": 5.7, "kinetic_energy_and_motion": "Al 97%"}, {"frequency_cm-1": 465, "symmetry": "Ag", "allowed_in": "Raman", "gruneisen_parameter": 1.43, "slope_cm-1_per_GPa": 5.7, "kinetic_energy_and_motion": "Al 97%"}], "bulk_modulus_GPa": 118, "percent_change_of_axes_for_1_percent_of_volume": {"a": 0.29, "b": 0.32, "c": 0.39}}, "ground_state": {"method": "r²SCAN", "program": "dft", "energy_above_hull_meV_per_atom": 6, "magnetic_order": "none"}, "notes_on_the_results": {"notes": ["If it's really a metal, free electrons largely hide the infrared lines.", "A separate calculation of its harmonic spectrum, by frozen waves, found no imaginary mode at its own wavevectors."]}, "run_times": {"this_property": ["r²SCAN relaxation in a fixed cell, 8 runs (14 atoms, 500 k-points): from 8 s (1 step) to 29 s (3 steps) on 16 vCPUs (AMD EPYC), summing to 2.0 min.", "r²SCAN DFPT Γ-point phonons with their ground state, 3 runs (14 atoms, 500 k-points): 7.5 to 7.9 min each on 16 vCPUs (AMD EPYC), summing to 23 min.", "Together these used 6.6 vCPU-hours."]}}